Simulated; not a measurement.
{"formula": "NbVTe4", "space_group": "P2/m", "property": "relaxed structure and formation energy", "method": {"name": "r²SCAN+rVV10", "program": "dft", "known_error": "On layered crystals in our tests, it missed measured formation enthalpies by 0.08 eV per atom and volumes by 1.9% on average. Its competing phases and elements may have used any of our builds. Put on one zero, their energies agreed within 0.13 meV per atom in nine of ten, but about one magnetic run in fifty ended in another state."}, "notes": ["A learned potential took the relaxation's first steps, and DFT finished it. No distortion of lower symmetry was looked for, except any that an order of spins or orbitals brings, so the crystal may be unstable against one.", "The values with spin–orbit coupling rest on a further run, with no atom moved and the spins started along c. All the others leave it out.", "The hull is built from a list of measured and predicted phases of these elements, in the same method. Most of those were relaxed by a learned potential and then loosely by DFT, which in a few left the potential's cell as it was.", "In our tests the cohesive energies of 22 transition metals missed by 0.4 eV per atom on average, and a compound carries its elements' errors in proportion.", "The states at the Fermi level are averaged over about 0.1 eV.", "A label such as Nb1 counts that element's sites, in the structure's order.", "The formation energy is relative to bcc Nb, bcc V and trigonal Te.", "Our list of phases has no other structure of this formula, so none was compared.", "r²SCAN+rVV10 can give a metal moments that are too large, or that the real one lacks, and can choose the wrong order."], "caution": "Some of these results are doubtful; see the notes after them.", "values": {"formation_energy_eV_per_atom": -0.485, "energy_above_hull_meV_per_atom": 62, "cohesive_energy_eV_per_atom": 4.11, "band_gap_eV": 0.0, "states_at_fermi_level_per_eV_per_atom": 0.29, "unenhanced_sommerfeld_coefficient_mJ_per_K2_per_mol_of_atoms": 0.69, "density_g_per_cm3": 6.62, "volume_Å3_per_atom": 27.33, "magnetic_order": "antiferromagnetic", "kind_of_order_is_decided_in_this_method": false, "net_moment_μB_per_formula_unit": 0.0, "formation_energy_with_spin_orbit_eV_per_atom": -0.482, "band_gap_with_spin_orbit_eV": 0.0, "states_at_fermi_level_with_spin_orbit_per_eV_per_atom": 0.3, "dimensions_of_bonding": 2, "is_polar": false, "nearest_neighbours_Å": {"V–Te": 2.69, "Nb–Te": 2.77}, "neighbours": {"Nb1": "6 Te (2 at 2.77 and 4 at 2.80 Å) [NbTe₆ octahedron, angles 82 to 98°]", "Nb2": "6 Te (4 at 2.79 and 2 at 2.80 Å) [NbTe₆ octahedron, angles 81 to 99°]", "V": "6 Te (2 at 2.69, 2 at 2.75 and 2 at 2.78 Å) and 1 V at 3.35 Å [VTe₆ octahedron, angles 81 to 103°]", "Te1": "1 Nb at 2.77 Å and 2 V at 2.78 Å", "Te2": "2 V at 2.69 Å and 1 Nb at 2.80 Å", "Te3": "1 V at 2.75 Å and 2 Nb at 2.79 and 2.80 Å"}, "shortest_distances_of_other_pairs_Å": {"Nb–V": 3.61, "Nb–Nb": 3.65}, "lowest_mixture_of_other_formulas": [{"formula": "NbTe2", "space_group": "C2/m", "share_of_atoms": 0.5, "formation_energy_eV_per_atom": -0.547, "structure_is_from": "the Materials Project"}, {"formula": "VTe2", "space_group": "Pa-3", "share_of_atoms": 0.5, "formation_energy_eV_per_atom": -0.547, "structure_is_by_analogy": true}], "energy_above_that_mixture_meV_per_atom": 62}, "structure": {"cell": {"a": 6.394, "b": 7.294, "c": 8.26, "beta": 121.65}, "sites": [["Nb", "1a", 0, 0, 0], ["Nb", "1b", 0, 0.5, 0], ["V", "2j", 0.5, 0.2706, 0], ["Te", "2m", 0.4934, 0, 0.7599], ["Te", "2n", 0.4911, 0.5, 0.7408], ["Te", "4o", 0.0025, 0.251, 0.7452]], "relaxed_in": "r²SCAN+rVV10", "before_relaxation": {"source": "a calculated one from the Alexandria database", "space_group": "P2/m", "cell": {"a": 6.344, "b": 3.649, "c": 7.669, "beta": 105.37}, "sites": [["Nb", "1a", 0, 0, 0], ["V", "1e", 0.5, 0.5, 0], ["Te", "2m", 0.2645, 0, 0.7606], ["Te", "2n", 0.2544, 0.5, 0.246]]}}, "notes_on_the_results": {"notes": ["The crystal's relaxation began in space group P2/m with 6 atoms in the primitive cell, and didn't keep that symmetry.", "Through its 6 Te, each Nb shares edges with 2 Nb and 4 V. Through its 6 Te, V shares edges with 4 Nb and 2 V.", "The strongest bonds, judged by their lengths, form layers, and the shortest contact between those is Te–Te at 4.01 Å.", "The magnetic order is undecided, since the lowest states are too close to rank with confidence.", "The pattern of the opposed spins is in doubt, since the order that was lowest in rougher runs seems to lack a change of structure by which the ground state gained.", "Against the structure on which the magnetic orders were first compared, the lowest one's relaxation shifts atoms by up to 0.15 Å."]}, "run_times": {"relaxation_and_ground_state": ["The learned potential PET-OMat, first guess at the structure, which DFT may not use (6 atoms): 11 s on 4 vCPUs (AMD EPYC).", "r²SCAN+rVV10 single point, 2 runs (6 atoms): 10 s (60 k-points, spin-polarised) and 12 s (270 k-points, light settings) on 4 vCPUs (AMD EPYC).", "r²SCAN+rVV10 single point, 19 runs (spin-polarised, light settings): from 7 s (6 atoms, 270 k-points) to 33 s (24 atoms, 75 k-points) on 16 vCPUs (AMD EPYC), summing to 4.5 min.", "r²SCAN+rVV10 relaxation, 8 runs (spin-polarised): from 25 s (6 atoms, 210 k-points, 8 steps) to 1.7 min (24 atoms, 75 k-points, 7 steps) on 16 vCPUs (AMD EPYC), summing to 8.1 min.", "r²SCAN+rVV10 single point with band energies (24 atoms, 144 k-points, bands at 117 k-points, spin-polarised): 1.9 min on 16 vCPUs (AMD EPYC).", "r²SCAN+rVV10 single point with density of states (24 atoms, 36 k-points, 288-point k-mesh for the density of states, spin-polarised): 66 s on 16 vCPUs (AMD EPYC).", "r²SCAN+rVV10+SOC single point with density of states (24 atoms, 36 k-points, 288-point k-mesh for the density of states): 3.5 min on 16 vCPUs (AMD EPYC).", "Together these used 5.1 vCPU-hours."]}}